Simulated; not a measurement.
{"series": "HfO2 with 2n Sm on cation sites and n anion vacancies, in a cell of 32 formula units, stress-free", "what_changes": "the number n", "about": "These values are gathered from the members' own records, and the series may have further members that aren't given here. A pair of members is compared in the methods that have both. The methods disagree on it if two put it in opposite orders, each by more than any stated margin, and it's otherwise too close to tell if one is within that margin. Signs are counted likewise. A percentage is null where the mean size is within the margin. Agreement between methods doesn't show that they're right.", "quantities": [{"quantity": "the monoclinic (P2₁/c) phase's energy over the polar phase's, in meV per formula unit", "methods_and_checks": ["DFT, from structures that the learned potential PET-MAD proposed. Each semilocal functional has its own relaxations, and any other method is a single point on those of r²SCAN+rVV10. The nearest checks against measurements follow, for r²SCAN+rVV10. The tetragonal phase's energy over the monoclinic's at 0 K, against the heats of that change in hot HfO2 and ZrO2: 28% too high on 2 values (mark 30%); the change is 98% off. This missed our marks. Whether the dopants with which one lab found a high remanent polarisation (Y, La, Sr, Ba, Nd, Sm and Er) favour polar over monoclinic HfO2, at 6.25%, more than those with a low one (Al, Ga, In, Mg, Co and Ni): 42 of 42 pairs go the right way. This met our marks. The order within either group wasn't tested. Which way HfO2's phases move with more Y, Sr, Ba, Mg or Ce, against experiment: 5 of 6 go the right way. This met our marks. The wrong one is Mg's."], "members": [{"member": "n = 0 (Hf32O64)", "r²SCAN+rVV10": -44.2, "r²SCAN": -61.7, "PBEsol": -60.8, "LDA": -49.6, "HSE06": -69.3, "RPA@r²SCAN": -45.1}, {"member": "n = 1 (Hf30Sm2O63)", "r²SCAN+rVV10": -25.2, "r²SCAN": -44.5, "PBEsol": -44.4, "LDA": -31.0, "HSE06": -56.7}, {"member": "n = 2 (Hf28Sm4O62)", "r²SCAN": -29.0, "PBEsol": -28.0, "LDA": -15.8, "HSE06": -37.2}, {"member": "n = 3 (Hf26Sm6O61)", "note": "Its own record lists a doubt. The cell that is listed as the polar phase is strongly distorted, and lies 35% of the way to the tetragonal phase.", "r²SCAN": -8.7, "PBEsol": -7.7, "LDA": 9.3, "HSE06": -18.2}]}, {"quantity": "the tetragonal (P4₂/nmc) phase's energy over the polar phase's, in meV per formula unit", "methods_and_checks": ["DFT, from structures that the learned potential PET-MAD proposed. Each semilocal functional has its own relaxations, and any other method is a single point on those of r²SCAN+rVV10. The nearest checks against measurements follow, for r²SCAN+rVV10. The tetragonal phase's energy over the monoclinic's at 0 K, against the heats of that change in hot HfO2 and ZrO2: 28% too high on 2 values (mark 30%); the change is 98% off. This missed our marks. Whether the dopants with which one lab found a high remanent polarisation (Y, La, Sr, Ba, Nd, Sm and Er) favour polar over monoclinic HfO2, at 6.25%, more than those with a low one (Al, Ga, In, Mg, Co and Ni): 42 of 42 pairs go the right way. This met our marks. The order within either group wasn't tested. Which way HfO2's phases move with more Y, Sr, Ba, Mg or Ce, against experiment: 5 of 6 go the right way. This met our marks. The wrong one is Mg's."], "members": [{"member": "n = 0 (Hf32O64)", "r²SCAN+rVV10": 81.3, "r²SCAN": 82.7, "PBEsol": 75.3, "LDA": 68.3, "HSE06": 77.2, "RPA@r²SCAN": 74.4}, {"member": "n = 1 (Hf30Sm2O63)", "note": "Its own record lists a doubt. The cell that is listed as tetragonal is so only on average. It has distorted with the cell's own period, and only 69% of the Hf and Zr that could have eight bonds keep them. An undistorted tetragonal phase would lie higher.", "r²SCAN+rVV10": 38.6, "r²SCAN": 41.9, "PBEsol": 28.4, "LDA": 18.8, "HSE06": 35.2}, {"member": "n = 2 (Hf28Sm4O62)", "note": "In r²SCAN+rVV10 the tetragonal cell is nearer to the cubic phase than to the tetragonal one. Its own record lists a doubt. The cell that is listed as tetragonal is so only on average. It has distorted with the cell's own period, and only 62% of the Hf and Zr that could have eight bonds keep them. An undistorted tetragonal phase would lie higher.", "r²SCAN": -9.8, "PBEsol": -15.6, "LDA": -27.9, "HSE06": -13.2}, {"member": "n = 3 (Hf26Sm6O61)", "note": "In r²SCAN+rVV10 the tetragonal cell is nearer to the cubic phase than to the tetragonal one. Its own record lists a doubt. The cell that is listed as the polar phase is strongly distorted, and lies 35% of the way to the tetragonal phase. The cell that is listed as tetragonal is so only on average. It has distorted with the cell's own period, and only 25% of the Hf and Zr that could have eight bonds keep them. An undistorted tetragonal phase would lie higher.", "r²SCAN": -66.0, "PBEsol": -63.8, "LDA": -73.2, "HSE06": -65.7}]}, {"quantity": "the polar phase's gap, in eV", "methods_and_checks": ["DFT, from structures that the learned potential PET-MAD proposed. Each semilocal functional has its own relaxations, and any other method is a single point on those of r²SCAN+rVV10. The gap counts a defect's level. The nearest checks against measurements follow. The HSE06 gap, against a film of Hf0.5Zr0.5O2: 6% too high on 1 value (mark 10%). This met our marks."], "members": [{"member": "n = 0 (Hf32O64)", "r²SCAN+rVV10": 4.98, "r²SCAN": 4.98, "PBEsol": 4.38, "LDA": 4.37, "HSE06": 6.14, "G₀W₀@r²SCAN": 6.47}, {"member": "n = 1 (Hf30Sm2O63)", "r²SCAN+rVV10": 3.82, "r²SCAN": 3.89, "PBEsol": 3.4, "LDA": 3.35, "HSE06": 4.91}, {"member": "n = 2 (Hf28Sm4O62)", "r²SCAN+rVV10": 4.21, "r²SCAN": 4.27, "PBEsol": 3.79, "LDA": 3.77, "HSE06": 5.35}, {"member": "n = 3 (Hf26Sm6O61)", "note": "Its own record lists a doubt. The cell that is listed as the polar phase is strongly distorted, and lies 35% of the way to the tetragonal phase.", "r²SCAN+rVV10": 4.26, "r²SCAN": 4.31, "PBEsol": 3.85, "LDA": 3.82, "HSE06": 5.4}], "agreement": {"margin": 0.03, "all methods": {"on_each_member's_sign": {"agree": 4, "disagree": 0}, "on_each_pair's_order": {"agree": 6, "disagree": 0}}, "r²SCAN against r²SCAN+rVV10": {"on_each_member's_sign": {"agree": 4, "disagree": 0}, "on_each_pair's_order": {"agree": 6, "disagree": 0}, "mean_difference": 0.045, "mean_absolute_difference_as_percent_of_the_mean_size": 1.0, "mean_absolute_difference_in_changes_between_members_as_percent_of_their_mean_size": 6.2}, "PBEsol against r²SCAN+rVV10": {"on_each_member's_sign": {"agree": 4, "disagree": 0}, "on_each_pair's_order": {"agree": 6, "disagree": 0}, "mean_difference": -0.463, "mean_absolute_difference_as_percent_of_the_mean_size": 10.7, "mean_absolute_difference_in_changes_between_members_as_percent_of_their_mean_size": 16.1}, "LDA against r²SCAN+rVV10": {"on_each_member's_sign": {"agree": 4, "disagree": 0}, "on_each_pair's_order": {"agree": 6, "disagree": 0}, "mean_difference": -0.49, "mean_absolute_difference_as_percent_of_the_mean_size": 11.3, "mean_absolute_difference_in_changes_between_members_as_percent_of_their_mean_size": 15.3}, "HSE06 against r²SCAN+rVV10": {"on_each_member's_sign": {"agree": 4, "disagree": 0}, "on_each_pair's_order": {"agree": 6, "disagree": 0}, "mean_difference": 1.13, "mean_absolute_difference_as_percent_of_the_mean_size": 26.2, "mean_absolute_difference_in_changes_between_members_as_percent_of_their_mean_size": 5.9}}}, {"quantity": "the barrier to uniform reversal by the tetragonal structure, in meV per formula unit", "methods_and_checks": ["DFT, from structures that the learned potential PET-MAD proposed. Each semilocal functional has its own relaxations, and any other method is a single point on those of r²SCAN+rVV10. A barrier is its top over the starting state, so it leaves out the larger climb from any lower structure on the way. Barriers have no measured values. The nearest checks against measurements follow, for r²SCAN+rVV10. The steepest slope of a uniform reversal's energy against its polarisation, on the route where it's least, against the coercive fields along c of (111) HfO2 films with Ce, Y or Zr: 7.7 times as large on 5 values (mark 50%). This missed our marks. Films switch by nuclei and moving walls."], "members": [{"member": "n = 0 (Hf32O64)", "r²SCAN+rVV10": 85.6, "r²SCAN": 84.6, "PBEsol": 79.8, "LDA": 78.9, "HSE06": 80.2, "RPA@r²SCAN": 83.9}, {"member": "n = 1 (Hf30Sm2O63)", "r²SCAN+rVV10": 72.3, "r²SCAN": 70.7, "PBEsol": 66.0, "LDA": 64.4, "HSE06": 65.8}, {"member": "n = 2 (Hf28Sm4O62)", "note": "No value, as the reversed state relaxed to a structure nearer to the tetragonal phase."}, {"member": "n = 3 (Hf26Sm6O61)", "note": "No value, as the reversed state relaxed to a structure nearer to the cubic phase."}], "agreement": {"margin": 2.0, "all methods": {"on_each_member's_sign": {"agree": 2, "disagree": 0}, "on_each_pair's_order": {"agree": 1, "disagree": 0}}, "r²SCAN against r²SCAN+rVV10": {"on_each_member's_sign": {"agree": 2, "disagree": 0}, "on_each_pair's_order": {"agree": 1, "disagree": 0}, "mean_difference": -1.3, "mean_absolute_difference_as_percent_of_the_mean_size": 1.6, "mean_absolute_difference_in_changes_between_members_as_percent_of_their_mean_size": 4.5}, "PBEsol against r²SCAN+rVV10": {"on_each_member's_sign": {"agree": 2, "disagree": 0}, "on_each_pair's_order": {"agree": 1, "disagree": 0}, "mean_difference": -6.05, "mean_absolute_difference_as_percent_of_the_mean_size": 7.7, "mean_absolute_difference_in_changes_between_members_as_percent_of_their_mean_size": 3.8}, "LDA against r²SCAN+rVV10": {"on_each_member's_sign": {"agree": 2, "disagree": 0}, "on_each_pair's_order": {"agree": 1, "disagree": 0}, "mean_difference": -7.3, "mean_absolute_difference_as_percent_of_the_mean_size": 9.2, "mean_absolute_difference_in_changes_between_members_as_percent_of_their_mean_size": 9.0}, "HSE06 against r²SCAN+rVV10": {"on_each_member's_sign": {"agree": 2, "disagree": 0}, "on_each_pair's_order": {"agree": 1, "disagree": 0}, "mean_difference": -5.95, "mean_absolute_difference_as_percent_of_the_mean_size": 7.5, "mean_absolute_difference_in_changes_between_members_as_percent_of_their_mean_size": 8.3}}}, {"quantity": "the barrier to uniform reversal across the cation planes, in meV per formula unit", "methods_and_checks": ["DFT, from structures that the learned potential PET-MAD proposed. Each semilocal functional has its own relaxations, and any other method is a single point on those of r²SCAN+rVV10. A barrier is its top over the starting state, so it leaves out the larger climb from any lower structure on the way. Barriers have no measured values. The nearest checks against measurements follow, for r²SCAN+rVV10. The steepest slope of a uniform reversal's energy against its polarisation, on the route where it's least, against the coercive fields along c of (111) HfO2 films with Ce, Y or Zr: 7.7 times as large on 5 values (mark 50%). This missed our marks. Films switch by nuclei and moving walls."], "members": [{"member": "n = 0 (Hf32O64)", "r²SCAN+rVV10": 167.7, "r²SCAN": 182.0, "PBEsol": 170.5, "LDA": 166.2, "HSE06": 200.1, "RPA@r²SCAN": 180.2}, {"member": "n = 1 (Hf30Sm2O63)", "r²SCAN+rVV10": 157.4, "r²SCAN": 168.8, "PBEsol": 157.7, "LDA": 155.3, "HSE06": 184.9}, {"member": "n = 2 (Hf28Sm4O62)", "r²SCAN+rVV10": 176.5, "r²SCAN": 185.4, "PBEsol": 172.8, "LDA": 173.2, "HSE06": 200.3}, {"member": "n = 3 (Hf26Sm6O61)", "note": "No value, as the reversed state relaxed to a structure nearer to the cubic phase."}], "agreement": {"margin": 2.0, "all methods": {"on_each_member's_sign": {"agree": 3, "disagree": 0}, "on_each_pair's_order": {"agree": 2, "disagree": 0, "too_close_to_tell": 1}}, "r²SCAN against r²SCAN+rVV10": {"on_each_member's_sign": {"agree": 3, "disagree": 0}, "on_each_pair's_order": {"agree": 3, "disagree": 0}, "mean_difference": 11.5, "mean_absolute_difference_as_percent_of_the_mean_size": 6.9, "mean_absolute_difference_in_changes_between_members_as_percent_of_their_mean_size": 28.3}, "PBEsol against r²SCAN+rVV10": {"on_each_member's_sign": {"agree": 3, "disagree": 0}, "on_each_pair's_order": {"agree": 3, "disagree": 0}, "mean_difference": -0.2, "mean_absolute_difference_as_percent_of_the_mean_size": 1.4, "mean_absolute_difference_in_changes_between_members_as_percent_of_their_mean_size": 34.0}, "LDA against r²SCAN+rVV10": {"on_each_member's_sign": {"agree": 3, "disagree": 0}, "on_each_pair's_order": {"agree": 3, "disagree": 0}, "mean_difference": -2.3, "mean_absolute_difference_as_percent_of_the_mean_size": 1.4, "mean_absolute_difference_in_changes_between_members_as_percent_of_their_mean_size": 9.4}, "HSE06 against r²SCAN+rVV10": {"on_each_member's_sign": {"agree": 3, "disagree": 0}, "on_each_pair's_order": {"agree": 2, "disagree": 0, "too_close_to_tell": 1}, "mean_difference": 27.9, "mean_absolute_difference_as_percent_of_the_mean_size": 16.7, "mean_absolute_difference_in_changes_between_members_as_percent_of_their_mean_size": 45.0}}}, {"quantity": "the barrier on the lowest free path found, in meV per formula unit", "methods_and_checks": ["DFT, from structures that the learned potential PET-MAD proposed. Each semilocal functional has its own relaxations, and any other method is a single point on those of r²SCAN+rVV10. A barrier is its top over the starting state, so it leaves out the larger climb from any lower structure on the way. On a free path the rows of atoms needn't reverse in step, so its barrier depends on the cell's size. The main method is r²SCAN+rVV10. The other methods have only the saddle that is highest in the main one. Barriers have no measured values. The nearest checks against measurements follow, for r²SCAN+rVV10. The steepest slope of a uniform reversal's energy against its polarisation, on the route where it's least, against the coercive fields along c of (111) HfO2 films with Ce, Y or Zr: 7.7 times as large on 5 values (mark 50%). This missed our marks. Films switch by nuclei and moving walls."], "members": [{"member": "n = 0 (Hf32O64)", "r²SCAN+rVV10": 60.9, "r²SCAN": 65.4, "PBEsol": 60.0, "LDA": 59.7}, {"member": "n = 1 (Hf30Sm2O63)", "r²SCAN": 53.5, "PBEsol": 48.3, "LDA": 46.8}, {"member": "n = 2 (Hf28Sm4O62)", "note": "Not every route had a reversed state to search towards. The free path began as the route with the layers changing roles. Its own record lists a doubt. In r²SCAN, PBEsol and LDA no saddle was found near the free path's top, so it has no value there. On the route with the layers changing roles, in LDA, an atom ends on another site than its own, as when it fills a vacancy. That hop is part of the route's energies and of the charge that it moves. The structure found as the free path's top lies no higher than an end of its path in HSE06 (44.9 meV per formula unit), so it's no top there, and isn't given as a barrier.", "r²SCAN+rVV10": 48.8}, {"member": "n = 3 (Hf26Sm6O61)", "note": "No value, for a reason that its own record gives."}]}, {"quantity": "the polarisation that reverses by the tetragonal structure, in μC/cm²", "methods_and_checks": ["DFT, from structures that the learned potential PET-MAD proposed. Each semilocal functional has its own relaxations, and any other method is a single point on those of r²SCAN+rVV10. The nearest checks against measurements follow, for r²SCAN+rVV10. The polarisation by the tetragonal route, against spontaneous ones inferred from Y-doped HfO2 films: 12% off on 3 values (mark 20%). This met our marks. That polarisation, against √3 times the remanent one of (111) HfO2 films with Ce, Y or Zr: 2.1 times as large on 5 values (mark 20%); the changes are 46% off; 2 of 2 go the right way. This missed our marks. A remanent value counts only the part of a film that is polar and switches."], "members": [{"member": "n = 0 (Hf32O64)", "r²SCAN+rVV10": 53.9, "r²SCAN": 52.2, "PBEsol": 54.4, "LDA": 56.9}, {"member": "n = 1 (Hf30Sm2O63)", "r²SCAN+rVV10": 48.8, "r²SCAN": 47.0, "PBEsol": 49.1, "LDA": 51.3}, {"member": "n = 2 (Hf28Sm4O62)", "note": "No value, as the reversed state relaxed to a structure nearer to the tetragonal phase."}, {"member": "n = 3 (Hf26Sm6O61)", "note": "No value, as the reversed state relaxed to a structure nearer to the cubic phase."}], "agreement": {"margin": 0.3, "all methods": {"on_each_member's_sign": {"agree": 2, "disagree": 0}, "on_each_pair's_order": {"agree": 1, "disagree": 0}}, "r²SCAN against r²SCAN+rVV10": {"on_each_member's_sign": {"agree": 2, "disagree": 0}, "on_each_pair's_order": {"agree": 1, "disagree": 0}, "mean_difference": -1.75, "mean_absolute_difference_as_percent_of_the_mean_size": 3.4, "mean_absolute_difference_in_changes_between_members_as_percent_of_their_mean_size": 2.0}, "PBEsol against r²SCAN+rVV10": {"on_each_member's_sign": {"agree": 2, "disagree": 0}, "on_each_pair's_order": {"agree": 1, "disagree": 0}, "mean_difference": 0.4, "mean_absolute_difference_as_percent_of_the_mean_size": 0.8, "mean_absolute_difference_in_changes_between_members_as_percent_of_their_mean_size": 3.9}, "LDA against r²SCAN+rVV10": {"on_each_member's_sign": {"agree": 2, "disagree": 0}, "on_each_pair's_order": {"agree": 1, "disagree": 0}, "mean_difference": 2.75, "mean_absolute_difference_as_percent_of_the_mean_size": 5.4, "mean_absolute_difference_in_changes_between_members_as_percent_of_their_mean_size": 9.8}}}, {"quantity": "the polarisation that reverses across the cation planes, in μC/cm²", "methods_and_checks": ["DFT, from structures that the learned potential PET-MAD proposed. Each semilocal functional has its own relaxations, and any other method is a single point on those of r²SCAN+rVV10. The nearest checks against measurements follow, for r²SCAN+rVV10. The polarisation by the tetragonal route, against spontaneous ones inferred from Y-doped HfO2 films: 12% off on 3 values (mark 20%). This met our marks. That polarisation, against √3 times the remanent one of (111) HfO2 films with Ce, Y or Zr: 2.1 times as large on 5 values (mark 20%); the changes are 46% off; 2 of 2 go the right way. This missed our marks. A remanent value counts only the part of a film that is polar and switches."], "members": [{"member": "n = 0 (Hf32O64)", "r²SCAN+rVV10": 68.2, "r²SCAN": 69.3, "PBEsol": 67.7, "LDA": 67.4}, {"member": "n = 1 (Hf30Sm2O63)", "r²SCAN+rVV10": 66.8, "r²SCAN": 68.2, "PBEsol": 66.8, "LDA": 66.5}, {"member": "n = 2 (Hf28Sm4O62)", "r²SCAN+rVV10": 69.1, "r²SCAN": 69.7, "PBEsol": 69.1, "LDA": 69.9}, {"member": "n = 3 (Hf26Sm6O61)", "note": "No value, as the reversed state relaxed to a structure nearer to the cubic phase."}], "agreement": {"margin": 0.3, "all methods": {"on_each_member's_sign": {"agree": 3, "disagree": 0}, "on_each_pair's_order": {"agree": 3, "disagree": 0}}, "r²SCAN against r²SCAN+rVV10": {"on_each_member's_sign": {"agree": 3, "disagree": 0}, "on_each_pair's_order": {"agree": 3, "disagree": 0}, "mean_difference": 1.03, "mean_absolute_difference_as_percent_of_the_mean_size": 1.5, "mean_absolute_difference_in_changes_between_members_as_percent_of_their_mean_size": 34.8}, "PBEsol against r²SCAN+rVV10": {"on_each_member's_sign": {"agree": 3, "disagree": 0}, "on_each_pair's_order": {"agree": 3, "disagree": 0}, "mean_difference": -0.167, "mean_absolute_difference_as_percent_of_the_mean_size": 0.2, "mean_absolute_difference_in_changes_between_members_as_percent_of_their_mean_size": 21.7}, "LDA against r²SCAN+rVV10": {"on_each_member's_sign": {"agree": 3, "disagree": 0}, "on_each_pair's_order": {"agree": 3, "disagree": 0}, "mean_difference": -0.1, "mean_absolute_difference_as_percent_of_the_mean_size": 0.9, "mean_absolute_difference_in_changes_between_members_as_percent_of_their_mean_size": 69.6}}}]}